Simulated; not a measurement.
{"formula": "AgScF4", "space_group": "P2_1/c", "property": "refractive index and optical absorption", "method": {"name": "r²SCAN by independent particles, moved to HSE06's gap, without excitons, local fields, phonons or spin–orbit coupling", "program": "dft", "known_error": "In our tests on 54 crystals with direct gaps over 1.2 eV, it missed the refractive index measured below the gap by 3% on average, while Abbe numbers were about a quarter too high, and absorption near the edge was often only half the measured."}, "notes": ["The onsets rest on HSE06's gap, which is too narrow in such halides, and leave out excitons, which lower a real edge and so take back part of that error. In our tests on five, that gap lay from 1.5 eV under the measured edge of absorption to 0.3 above it.", "The remaining notes are on the crystal's structure and ground state.", "r²SCAN puts Cu's and Ag's filled d levels too high, so such a compound's gap is typically 1 to 2 eV too narrow, and can close."], "values": {"refractive_index_at_long_wavelengths": 1.58, "electronic_permittivity": 2.5, "refractive_index_at_589_nm": 1.59, "refractive_index_at_589_nm_by_polarisation": {"at 16° from c": 1.57, "along b": 1.58, "at 26° from a": 1.63}, "birefringence_at_long_wavelengths": 0.055, "birefringence_at_589_nm": 0.059, "abbe_number": 57, "onset_of_direct_absorption_at_1_per_μm_eV": 5.22, "onset_above_band_gap_eV": 0.97, "onset_of_direct_absorption_at_10_per_μm_eV": 5.94, "direct_absorption_at_589_nm_per_μm": 0, "efficiency_of_an_ideal_solar_cell_0.5_μm_thick_by_direct_absorption_percent": 0.0}, "structure": {"cell": {"a": 5.922, "b": 5.215, "c": 5.621, "beta": 99.43}, "sites": [["Ag", "2a", 0, 0, 0], ["Sc", "2d", 0.5, 0, 0.5], ["F", "4e", 0.1905, 0.1427, 0.3977], ["F", "4e", 0.3977, 0.6933, 0.2807]], "relaxed_in": "r²SCAN", "starting_structure": "a calculated one from the Alexandria database"}, "ground_state": {"method": "r²SCAN", "program": "dft", "energy_above_hull_meV_per_atom": 25, "magnetic_order": "none"}, "notes_on_the_results": {"notes": ["Every transition is moved up by 1.51 eV, which makes the least direct gap 4.38 eV, as in HSE06. The band gap in HSE06 is 4.25 eV, and without phonons nothing is absorbed between the two.", "The transition across r²SCAN's least direct gap, at Γ, is forbidden or nearly so: its Kane energy 2|p|²/m is under 0.01 eV. No transition at that point up to 3.0 eV higher has a mean Kane energy of 1 eV.", "Direct absorption that is under 1 per μm, but can still matter in a thick piece, begins at the least direct gap of 4.38 eV.", "Some polarisation reaches 1 per μm at 4.91 eV, and at 5.41 eV all of them do, a spread of 0.50 eV. The first polarisation lies at 25° from c and the last along a, 73° apart.", "Up to 11 eV, the mean ε₂, smoothed, has peaks of 0.58 at 6.3 eV, 0.55 at 7.1 eV and 3.1 at 9.9 eV."]}, "run_times": {"this_property": ["HSE06 single point with band energies (12 atoms, 54 k-points, bands at 6 k-points): 22 s on 16 vCPUs (AMD EPYC).", "r²SCAN single point with independent-particle optics, 2 runs (12 atoms, 90 k-points): 16 s (1 k-point for the optics, 30 empty bands) and 4.9 min (47 empty bands) on 4 vCPUs (AMD EPYC).", "Together these used 26 vCPU-minutes."]}}